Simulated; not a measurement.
{"formula": "Sc5Nb", "space_group": "Cmmm", "property": "relaxed structure and formation energy", "method": {"name": "r²SCAN", "program": "dft", "known_error": "On alloys and other crystals with few anions or none in our tests, it missed measured formation enthalpies by 0.05 eV per atom and volumes by 1.5% on average. Its competing phases and elements may have used any of our builds. Put on one zero, their energies agreed within 0.13 meV per atom in nine of ten, but about one magnetic run in fifty ended in another state."}, "notes": ["A learned potential took the relaxation's first steps, and DFT finished it. No distortion of lower symmetry was looked for, except any that an order of spins or orbitals brings, so the crystal may be unstable against one.", "The hull is built from a list of measured and predicted phases of these elements, in the same method. Most of those were relaxed by a learned potential and then loosely by DFT, which in a few left the potential's cell as it was.", "In our tests the cohesive energies of 22 transition metals missed by 0.4 eV per atom on average, and a compound carries its elements' errors in proportion.", "The states at the Fermi level are averaged over about 0.1 eV.", "A label such as Sc1 counts that element's sites, in the structure's order.", "The formation energy is relative to hcp Sc (ferromagnetic in r²SCAN, unlike the real metal; the moments lower that metal by about 40 meV per Sc atom) and bcc Nb.", "Our list of phases has no other structure of this formula, so none was compared."], "caution": "Some of these results are doubtful; see the notes after them.", "values": {"formation_energy_eV_per_atom": 0.118, "energy_above_hull_meV_per_atom": 118, "cohesive_energy_eV_per_atom": 4.31, "band_gap_eV": 0.0, "states_at_fermi_level_per_eV_per_atom": 1.09, "unenhanced_sommerfeld_coefficient_mJ_per_K2_per_mol_of_atoms": 2.56, "density_g_per_cm3": 3.78, "volume_Å3_per_atom": 23.29, "magnetic_order": "ferrimagnetic", "kind_of_order_is_decided_in_this_method": false, "net_moment_μB_per_formula_unit": 0.49, "dimensions_of_bonding": 3, "is_polar": false, "nearest_neighbours_Å": {"Sc–Nb": 3.1, "Sc–Sc": 3.11}, "neighbours": {"Sc1": "8 Sc (4 at 3.11 and 4 at 3.12 Å) and 4 Nb at 3.21 Å [cuboctahedron]", "Sc2": "10 Sc at 3.12 to 3.39 Å and 2 Nb at 3.12 Å [cuboctahedron]", "Sc3": "2 Nb at 3.10 Å and 10 Sc at 3.11 to 3.40 Å [cuboctahedron]", "Nb": "12 Sc (4 at 3.10, 4 at 3.12 and 4 at 3.21 Å) [cuboctahedron]"}, "lowest_mixture_of_other_formulas": [{"formula": "Sc", "share_of_atoms": 0.833}, {"formula": "Nb", "share_of_atoms": 0.167}], "energy_above_that_mixture_meV_per_atom": 118}, "structure": {"cell": {"a": 4.536, "b": 13.554, "c": 4.544}, "sites": [["Sc", "2a", 0, 0, 0], ["Sc", "4i", 0, 0.3418, 0], ["Sc", "4j", 0, 0.1563, 0.5], ["Nb", "2c", 0.5, 0, 0.5]], "relaxed_in": "r²SCAN", "before_relaxation": {"source": "a calculated one from the Alexandria database", "space_group": "Cmmm", "cell": {"a": 4.498, "b": 13.536, "c": 4.513}, "sites": [["Sc", "2a", 0, 0, 0], ["Sc", "4i", 0, 0.341, 0], ["Sc", "4j", 0, 0.1569, 0.5], ["Nb", "2c", 0.5, 0, 0.5]]}}, "notes_on_the_results": {"notes": ["The magnetic order is undecided, since the lowest states are too close to rank with confidence. DFT often gives a metal weak moments that the real one lacks, so this one's may not be real."]}, "run_times": {"relaxation_and_ground_state": ["The learned potential PET-MAD, first guess at the structure, which DFT may not use (6 atoms): 22 s on 4 vCPUs (AMD EPYC).", "r²SCAN single point, 9 runs: from 12 s (6 atoms, 288 k-points, light settings) to 92 s (12 atoms, 144 k-points, spin-polarised, light settings) on 4 vCPUs (AMD EPYC), summing to 6.5 min.", "r²SCAN single point, 2 runs (12 atoms, 144 k-points, spin-polarised, light settings): 12 to 32 s each on 16 vCPUs (AMD EPYC).", "r²SCAN relaxation (6 atoms, 270 k-points, spin-polarised, 5 steps): 23 s on 16 vCPUs (Intel Xeon).", "r²SCAN single point with band energies (6 atoms, 648 k-points, bands at 261 k-points, spin-polarised): 11 s on 16 vCPUs (AMD EPYC).", "Together these used 48 vCPU-minutes."]}}